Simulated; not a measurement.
{"step": "Ta(N(CH3)2)4(NH3)* → Ta(N(CH3)2)4(NH2)* + H*", "face": "ε-TaN(10-11)", "about": "Part of a network of reactions for the thermal atomic layer deposition of TaN on itself. The slab was cut from the crystal at rev-vdW-DF2's lattice (a = 5.210, c = 2.913 Å), and is 9.2 Å thick, with its lowest 58% of atoms held and N outermost. In rev-vdW-DF2 it had the lowest surface energy of 12 endings with the film's own formula, of 4 low-index faces that aren't polar, each in its smallest cell. In rev-vdW-DF2's tests of this slab with Cl, CO and an adatom, a finer k-mesh than the energies' moved an energy of adsorption by up to 0.02 eV (0.7%), a wider cell (where the site was the same) by 0.006 eV (0.3%), and more held layers by 0.03 eV (1.1%), where the percentages are of those energies' mean size. Vibrations are taken on a rigid slab, so by the reduced mass the stretch of a bond to one of its N, other than H's, can be a quarter or more too low. The film is taken to be this form of the crystal, though it may grow in another, or be amorphous.", "method": "Plane-wave PAW DFT in our DFT code. rev-vdW-DF2 made the structures and vibrations, from starts that learned potentials proposed, and r²SCAN+rVV10, optB88-vdW and RPBE are single points on those structures. optB88-vdW is close kin to rev-vdW-DF2, so their agreement shows little, and RPBE has no dispersion, so it binds large fragments too weakly. A star marks what is adsorbed. Each fragment is alone in its cell on a clean face, where a film that grows is crowded and rough. Energies are electronic, with no zero-point energy unless they say so. The slab is Ta84N84, with its lowest 98 atoms held, in a cell of 1.96 nm² by 27.5 Å, with a dipole correction. Its k-mesh is 2×2 shifted for structures and 2×2 shifted for energies, which are extrapolated from a Gaussian smearing of 0.2 eV. Each energy had a search for lower electronic states. rev-vdW-DF2's also tested for a magnet, and the other methods have spin only where it found one. Wavenumbers are with the slab held still, so by the reduced mass the stretch of a bond to one of its atoms is too low, by up to about half where that atom is much the lighter. Reactants and products are each at their lowest found, and apart, from runs that aren't among those timed here. Atoms count as bonded within 1.22 times the sum of their covalent radii plus 0.1 Å, and hollows of different stacking aren't told apart.", "search": "The learned potential PET-MAD began 18 scans and 40 guesses with the bonds half made, and refined the lowest, which it also tried at 24 other places. Another learned potential climbed from 32 copies of the lowest tops. DFT tried 3 of the lowest paths, and a lower one may exist. Moves between sites and conformers are taken to be faster than the step. One calculator jumped between all these structures, which is the likely cause of any warning on its trajectory's energy.", "known_errors": ["Against 15 barriers of small molecules on Ru, Rh, Ir and NiAl, derived from measurements (three are those of functionals that match molecular beams, one of them RPBE), the mean absolute error was 0.41 eV (46% of the mean size) in rev-vdW-DF2, 0.50 (55%) in r²SCAN+rVV10, 0.35 (39%) in optB88-vdW and 0.16 (18%) in RPBE. On average rev-vdW-DF2 put the 7 from the gas 0.56 eV (77%) too low, the 5 splittings on the surface 0.29 eV (31%) too low and the 3 recombinations 0.28 eV (22%) too high. In rev-vdW-DF2, 29 differences between them of over 0.2 eV (0.87 on average) were 58% off, and 86% had the right sign. So rev-vdW-DF2 missed our pass mark (0.2 eV and 25%, with differences under 50% off and 85% right in sign). RPBE met it. Trends between faces are barely tested. No measured case had a halogen, a precursor or a large ligand, or was on Mo or a silicide.", "In all 26 whole reactions that were checked against tabulated enthalpies (of metal halides, carbonyls and RuO₄), all four methods put the way from the gaseous precursor to the film too far uphill, by a mean 1.6 to 1.9 eV a molecule (47% to 57% of the mean size). Their spread doesn't show this error, and how it's shared among the steps is unknown.", "A random 162 steps were searched again on PET-MAD alone, about three times as hard and from another seed. In rev-vdW-DF2 its top was over 0.1 eV lower (about 14% of a typical barrier) in 24, and that much higher in 11. Only 10 of the lower ones were converged saddles that lead to the products, and those were at most 0.5 eV lower.", "As a test of the program alone, VASP made r²SCAN+rVV10 single points on the same structures for 1099 steps of smaller fragments without spin. Its barriers differed from our DFT code's by a mean 0.004 eV (0.6% of their mean size), and by at most 0.03."], "outcome": "The top is a saddle that was converged on DFT's forces, with a negative curvature along its mode. DFT relaxations from its two sides gave the structures before and after it. Those could stop at 0.05 eV/Å, so either may be a shelf and no true minimum.", "top_above_the_reactants_eV": {"rev-vdW-DF2": 0.49, "r²SCAN+rVV10": 0.48, "optB88-vdW": 0.5, "RPBE": 0.42, "range": "0.08 eV, 17% of their mean size (0.02 eV without RPBE)"}, "reaction_energy_eV": {"rev-vdW-DF2": -1.63, "r²SCAN+rVV10": -1.77, "optB88-vdW": -1.64, "RPBE": -1.49, "range": "0.28 eV, 17% of their mean size (0.14 eV without RPBE)", "signs": "agree"}, "rates": {"about": "By transition-state theory, at kT/h over the highest in free energy of the top and the two sides, with no tunnelling, diffusion or count of equivalent paths. Where two fragments meet, a constant is per site, and is to be multiplied by both coverages. The adsorbate's atoms vibrate harmonically on a rigid slab, with imaginary modes and those under 50 cm⁻¹ raised to that, which understates the entropy of what is loosely bound.", "°C": [200, 300, 400], "forward": {"rev-vdW-DF2_zero_point_change_to_the_top_eV": -0.18, "rev-vdW-DF2_prefactor_over_the_top_at_300_°C_per_s": "6.8e+12", "log10_rate_constant_per_s": {"rev-vdW-DF2": [9.5, 10.1, 10.6], "r²SCAN+rVV10": [9.6, 10.2, 10.7], "optB88-vdW": [9.4, 10.1, 10.5], "RPBE": [10.3, 10.8, 11.1], "range": [0.9, 0.7, 0.6], "range_without_RPBE": [0.2, 0.1, 0.2]}}, "backward": {"rev-vdW-DF2_zero_point_change_to_the_top_eV": -0.03, "rev-vdW-DF2_prefactor_over_the_top_at_300_°C_per_s": "3.4e+12", "log10_rate_constant_per_s": {"rev-vdW-DF2": [-9.8, -5.9, -3.1], "r²SCAN+rVV10": [-11.1, -7.0, -4.1], "optB88-vdW": [-9.9, -6.0, -3.2], "RPBE": [-7.6, -4.0, -1.6], "range": [3.5, 3.0, 2.5], "range_without_RPBE": [1.3, 1.1, 1.0]}}}, "in_rev-vdW-DF2": {"apart": {"Ta(N(CH3)2)4(NH3)*": "Ta to 1 N and 2 Ta; N to 1 Ta (×2); C to 1 Ta; H to 1 Ta", "Ta(N(CH3)2)4(NH2)*": "Ta to 1 N and 2 Ta; N to 1 Ta (×2); N to 2 Ta", "H*": "H to 2 Ta"}, "along_the_path": {"before": {"eV_against_the_top_on_the_structures_mesh": -0.33, "parting_N38–H40_Å": 1.03, "bonded": "Ta to 1 N and 2 Ta; N to 1 Ta (×2); C to 1 Ta; H to 1 Ta"}, "top": {"eV_against_the_top_on_the_structures_mesh": 0.0, "parting_N38–H40_Å": 1.3, "bonded": "Ta to 1 N and 2 Ta; N to 1 Ta (×2); C to 1 Ta; H to 1 Ta (×2)"}, "after": {"eV_against_the_top_on_the_structures_mesh": -0.93, "parting_N38–H40_Å": 2.33, "bonded": "Ta to 1 N and 2 Ta; N to 1 Ta (×2); C to 1 Ta; H to 1 Ta; H to 2 Ta"}}, "at_the_top": {"bonds_to_the_slab_Å": {"Ta1–N(s)": [2.11], "Ta1–Ta(s)": [3.3, 3.35], "N24–Ta(s)": [2.42], "C25–Ta(s)": [2.7], "H27–Ta(s)": [2.18], "N33–Ta(s)": [2.24], "H40–Ta(s)": [2.19]}, "own_bonds_Å": {"Ta1–N6": 2.07, "C2–N6": 1.46, "N6–C7": 1.46, "Ta1–N15": 2.03, "C11–N15": 1.46, "N15–C16": 1.46, "Ta1–N24": 2.19, "C20–N24": 1.48, "N24–C25": 1.47, "C25–H27": 1.15, "Ta1–N33": 2.26, "C29–N33": 1.48, "N33–C34": 1.48, "Ta1–N38": 2.16, "N38–H40": 1.3}, "bader_charge_e": -0.08, "bader_charges_e": {"Ta1": 2.5, "C2": 0.33, "N6": -1.1, "C7": 0.33, "C11": 0.3, "N15": -1.13, "C16": 0.33, "C20": 0.29, "N24": -1.15, "C25": 0.2, "C29": 0.29, "N33": -1.17, "C34": 0.27, "N38": -1.12}, "work_function_eV": {"clean": 4.27, "with_it": 3.27}, "d_band_centre_of_the_bonded_atoms_when_clean_eV": 0.9, "largest_move_of_a_slab_atom_Å": 0.2, "wavenumbers_cm-1": "1156i 51 63 68 82 94 101 114 124 133 140 172 187 196 210 215 227 232 238 252 256 262 263 271 277 281 290 298 309 325 330 337 359 382 392 396 432 450 475 487 502 527 540 550 658 822 887 900 937 952 1010 1014 1024 1028 1038 1055 1062 1064 1083 1090 1110 1111 1114 1117 1118 1124 1158 1198 1199 1211 1216 1312 1346 1375 1377 1379 1387 1399 1402 1405 1408 1408 1416 1425 1429 1433 1435 1439 1444 1444 1451 1452 1457 1460 1462 1510 1523 2407 2833 2846 2850 2869 2877 2882 2887 2893 2898 2901 2902 2909 2911 2916 2933 2951 2964 2975 2999 3003 3028 3033 3036 3352 3438", "structure_Å": "Ta1 0.00 0.00 2.21; C2 1.41 -1.26 4.76; H3 1.27 -2.35 4.92; H4 1.62 -0.82 5.75; H5 2.30 -1.12 4.14; N6 0.23 -0.63 4.17; C7 -0.85 -0.70 5.15; H8 -0.55 -0.22 6.10; H9 -1.10 -1.75 5.39; H10 -1.75 -0.21 4.78; C11 -2.19 2.19 2.44; H12 -1.98 3.26 2.23; H13 -2.48 1.73 1.48; H14 -3.07 2.16 3.11; N15 -1.06 1.52 3.05; C16 -0.72 2.22 4.28; H17 0.16 1.78 4.77; H18 -1.57 2.20 5.00; H19 -0.51 3.29 4.07; C20 3.02 1.07 2.16; H21 3.69 1.89 1.86; H22 2.98 1.05 3.27; H23 3.50 0.12 1.84; N24 1.68 1.25 1.57; C25 1.35 2.68 1.75; H26 0.31 2.88 1.42; H27 2.14 3.29 1.20; H28 1.42 3.01 2.80; C29 -1.05 -3.09 2.34; H30 -1.85 -3.80 2.07; H31 -0.11 -3.52 1.97; H32 -1.00 -3.01 3.44; N33 -1.32 -1.77 1.73; C34 -2.68 -1.38 2.16; H35 -3.42 -2.10 1.78; H36 -2.76 -1.38 3.26; H37 -2.95 -0.38 1.78; N38 1.48 -1.52 1.83; H39 2.43 -1.39 1.48; H40 0.98 -1.97 0.72; H41 1.51 -2.34 2.45; Ta(s) 1.39 0.67 -0.76; Ta(s) -1.00 -1.62 -0.49; N(s) -0.51 0.31 0.19; Ta(s) 1.11 4.08 -0.55; Ta(s) 1.74 -2.57 -1.24"}}, "notes": ["Whatever has over nine atoms other than H is in a wider cell than the rest. Each energy is taken against its own cell's clean slab."], "run_times": ["a search for a fragment's poses with the learned potential PET-MAD (209 atoms): 3,373 s on 16 vCPUs (Intel Xeon).", "a search for a step's saddles with the learned potential PET-MAD (209 atoms): 3,028 s on 16 vCPUs (Intel Xeon).", "rev-vdW-DF2 search for a saddle and its ends in our DFT code, with the learned potential PET-MAD choosing the steps (209 atoms): 21,469 s on 16 vCPUs (Intel Xeon).", "rev-vdW-DF2 relaxation of a slab in our DFT code (168 atoms): 202 s on 16 vCPUs (Intel Xeon).", "a run of our DFT code that needed more memory, 2 runs (168 to 209 atoms): 312 to 538 s each on 16 vCPUs (AMD EPYC).", "rev-vdW-DF2 single point on a slab in our DFT code, with a search for lower electronic states, 2 runs (168 to 209 atoms): 594 to 890 s each on 32 vCPUs (AMD EPYC).", "r²SCAN+rVV10 single point on a slab in our DFT code, with a search for lower electronic states, 2 runs (168 to 209 atoms): 1,000 to 1,042 s each on 16 vCPUs (AMD EPYC, Intel Xeon).", "optB88-vdW single point on a slab in our DFT code, with a search for lower electronic states, 2 runs (168 to 209 atoms): 315 to 496 s each on 16 vCPUs (AMD EPYC, Intel Xeon).", "RPBE single point on a slab in our DFT code, with a search for lower electronic states, 2 runs (168 to 209 atoms): 342 to 431 s each on 16 vCPUs (Intel Xeon).", "rev-vdW-DF2 single point on a slab in our DFT code, with a search for lower electronic states (168 atoms): 192 s on 16 vCPUs (AMD EPYC).", "searches for saddles and their ends with a learned potential, and not DFT (209 atoms): 28 s on one shared H100.", "rev-vdW-DF2 force constants of an adsorbate by finite differences in our DFT code, 7 runs (209 atoms): 3,420 to 9,369 s each on 16 vCPUs (AMD EPYC, Intel Xeon)."]}